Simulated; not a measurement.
{"formula": "TlFeBr4", "space_group": "I4_1/amd", "property": "electric field gradients and quadrupole couplings", "method": {"name": "r²SCAN+U+rVV10 (U = 2.5 eV on Fe)", "program": "dft", "known_error": "In our tests on 74 crystals, none a known magnet or with a U, 83 quadrupole couplings lay typically 10% from the measured ones, but small ones can be far off, and in four salts with nearly degenerate d orbitals Fe's Mössbauer splittings were mostly 1.6 to 3 times too large."}, "notes": ["The gradients are for atoms at rest. Vzz is the tensor's principal value of largest size. A coupling is the size of eQVzz/h, for the isotope's tabulated quadrupole moment Q (Stone, IAEA, INDC(NDS)-0833, 2021).", "Spin–orbit coupling is left out, which can move the gradients at and beside Tl. In our tests it moved some heavy elements' by next to nothing, and Bi's in Bi₂Se₃ by over half.", "We haven't compared a gradient at Tl with measurement, so the known error doesn't cover it.", "The gradients are those of the magnetic state, whose order, uneven filling of the orbitals or slight distortion can give a site a gradient or an asymmetry that the structure's symmetry forbids. Where it makes a site's atoms differ, the largest is given. An NQR line leaves out the hyperfine field of that order, which would split it.", "The remaining notes are on the crystal's structure and ground state.", "In our tests on five chlorides and bromides, the gap in r²SCAN with a U was up to 1.5 eV too narrow.", "r²SCAN+U+rVV10 can choose the wrong magnetic order, or give one to a crystal that really has none."], "values": {"sites": {"Tl": {"Vzz_1e21_V_per_m2": -3.21, "asymmetry": 0.1}, "Fe": {"Vzz_1e21_V_per_m2": -1.08, "asymmetry": 0.02}, "Br": {"Vzz_1e21_V_per_m2": 22.4, "asymmetry": 0.32, "Vzz_axis": "towards a neighbouring Fe", "isotope": "79Br", "quadrupole_coupling_size_MHz": 167, "highest_NQR_line_MHz": 85.0}}}, "structure": {"origin_choice": 2, "cell": {"a": 10.216, "c": 8.452}, "sites": [["Tl", "4a", 0, 0.75, 0.125], ["Fe", "4b", 0, 0.25, 0.375], ["Br", "16h", 0, 0.0661, 0.2078]], "relaxed_in": "r²SCAN+U+rVV10 (U = 2.5 eV on Fe)", "starting_structure": "a calculated one from the Alexandria database"}, "ground_state": {"method": "r²SCAN+U+rVV10", "program": "dft", "energy_above_hull_meV_per_atom": 44, "magnetic_order": "antiferromagnetic"}, "notes_on_the_results": {"notes": ["By Löwdin's projections, Br's p orbital along the axis of Vzz holds 1.69 electrons, and the two across it 1.88 each on average. These counts move charge from anions to cations, so they compare only between sites with like neighbours, and to about 0.03 electron. In our tests an imbalance of under 0.2 electron followed the gradient poorly.", "The remaining notes are on the crystal's structure and ground state.", "Another structure of this formula, a measured one (COD 8103981) in space group Pnna, lies 37 meV per atom below the crystal."]}, "run_times": {"this_property": ["r²SCAN+U+rVV10 single point with electric field gradients (24 atoms, 64 k-points, spin-polarised): 85 s on 16 vCPUs (Intel Xeon).", "r²SCAN+U+rVV10 single point (24 atoms, 64 k-points, spin-polarised): 68 s on 16 vCPUs (Intel Xeon).", "Together these used 41 vCPU-minutes."]}}